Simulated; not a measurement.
{"formula": "SnGe3Te4", "space_group": "Pmn2_1", "property": "surface energy and band edges", "of": {"face": "(0 1 0)", "termination": "2 Ge, with SnTe4 at 0.20 Å beneath it as cut"}, "method": {"name": "r²SCAN+rVV10 on a slab, with HSE06 for the band edges that are marked so", "program": "dft", "known_error": "In our tests on ten faces, ionisation energies were on average 0.4 eV off in HSE06 and 0.8 in r²SCAN, and up to 1.1 and 1.7 too low (MgO), and seven faces' affinities 0.3 and 0.4 eV off on average, and up to 0.9 and 1.2; the surface energy is untested."}, "notes": ["The cut breaks 8.1 Ge–Te (2.82 to 3.28 Å) and 2.7 Sn–Te (3.11 Å) bonds per nm², for the two new faces together.", "The slab is bare and stoichiometric. A learned potential (PET-OMat) chose its cut and starting positions, from which r²SCAN+rVV10 relaxed it, with its middle held. A reconstruction may have been missed.", "The values leave out spin–orbit coupling.", "The remaining notes are on the crystal's structure and ground state.", "Without spin–orbit coupling, a narrow gap in r²SCAN+rVV10 of a compound of Sb, Te, Hg or Tl can be too wide as well as too narrow."], "caution": "Some of these results are doubtful; see the notes after them.", "values": {"surface_energy_J_per_m2": 0.34, "ionisation_energy_eV": 4.3, "electron_affinity_eV": 3.74, "ionisation_energy_hse06_eV": 4.3, "electron_affinity_hse06_eV": 3.56, "gap_at_face_eV": 0.56, "tensile_surface_stress_averaged_over_directions_N_per_m": 0.1, "outer_atoms_move_out_from_slab_middle_A": {"Ge": -0.46}}, "structure": {"cell": {"a": 12.126, "b": 6.128, "c": 6.145}, "sites": [["Sn", "2a", 0, 0.2387, 0], ["Ge", "2a", 0, 0.7777, 0.4872], ["Ge", "4b", 0.2495, 0.2838, 0.4846], ["Te", "2a", 0, 0.2435, 0.5167], ["Te", "2a", 0, 0.7458, 0.033], ["Te", "4b", 0.2435, 0.7411, 0.5326]], "relaxed_in": "r²SCAN+rVV10", "starting_structure": "a calculated one from the Alexandria database", "slab": {"atoms": 48, "thickness_A": 18.4, "surface_cell": {"a": 6.15, "b": 12.13, "gamma": 90.0}}}, "ground_state": {"method": "r²SCAN+rVV10", "program": "dft", "energy_above_hull_meV_per_atom": 41, "magnetic_order": "none"}, "notes_on_the_results": {"notes": ["The surface stress isn't converged with thickness: a thinner slab gives -0.1 N/m.", "Another cut of this face gives 0.31 J/m²."]}, "run_times": {"this_property": ["The learned potential PET-OMat, first guess at the structure, which DFT may not use (16 atoms): 16 s on 4 vCPUs (AMD EPYC).", "The learned potential PET-OMat, screening and relaxations of candidate slabs, 3 runs (at most 128 atoms): from 44 s (1 face) to 7.9 min (12 faces) on 16 vCPUs, summing to 10 min.", "r²SCAN+rVV10 single point, 16 runs: from 16 s (32 atoms, 6 k-points, cell with vacuum) to 92 s (48 atoms, 15 k-points, cell with vacuum) on 16 vCPUs (AMD EPYC), summing to 12 min.", "r²SCAN+rVV10 single point, 4 runs: from 33 s (16 atoms, 9 k-points, cell with vacuum) to 65 s (32 atoms, 6 k-points, cell with vacuum) on 4 vCPUs (AMD EPYC), summing to 3.5 min.", "r²SCAN+rVV10 relaxation in a fixed cell, 10 runs (cell with vacuum): from 27 s (16 atoms, 16 k-points, 5 steps) to 3.1 min (48 atoms, 8 k-points, 6 steps) on 16 vCPUs, summing to 16 min.", "r²SCAN+rVV10 single point with band energies, 5 runs (cell with vacuum): from 75 s (32 atoms, 25 k-points, bands at 20 k-points) to 3.4 min (48 atoms, 15 k-points, bands at 14 k-points) on 16 vCPUs, summing to 11 min.", "r²SCAN+rVV10 single point with band energies, 2 runs (16 atoms, bands at 1 k-point): 39 s (54 k-points) and 51 s (75 k-points) on 4 vCPUs (AMD EPYC).", "HSE06 single point with band energies (16 atoms, 54 k-points, bands at 9 k-points): 85 s on 32 vCPUs (AMD EPYC).", "HSE06 single point, 5 runs (cell with vacuum): from 4.3 min (16 atoms, 9 k-points) to 1.7 h (32 atoms, 6 k-points) on 16 vCPUs (AMD EPYC), summing to 2.9 h.", "Together these used 60 vCPU-hours.", "These runs were for 5 cuts of its faces together."]}}